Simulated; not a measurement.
{"formula": "RbNa2AuO2", "space_group": "Pnnm", "property": "lattice thermal conductivity", "of": {"temperature_K": 300}, "method": {"name": "the phonons' Boltzmann equation with three-phonon, four-phonon and isotope scattering, and wave-like tunnelling between branches, on forces from r²SCAN", "program": "The DFT code, phono3py 4.13 and FourPhonon 1.3, with our own scripts for the force constants", "known_error": "In our test of r²SCAN near 300 K on 44 crystals that are bonded in three dimensions, it lay typically 13% above single crystals' measured values and 50% above polycrystals', and one in ten was off by a factor of 2."}, "notes": ["The conductivity is a mean over directions, for the perfect lattice as it is at 0 K, whether or not that survives to this temperature.", "The force constants were fitted to the forces in 118 randomly displaced supercells, with Born charges found by perturbation theory with r²SCAN.", "The strongest bonds set the cubic forces' share, which says little of a loosely held atom.", "The carriers' medians are weighted by the heat that each mode carries, and that of the free path needn't be the product of the other two. These medians follow whichever modes still carry the heat, so more scattering can raise them.", "Branches are counted from the lowest at each wavevector.", "The phonons' mesh has 825 wavevectors, and a listed mode's share of the heat is that of all its equivalent wavevectors together. The modes nearest Γ also stand for the longer waves that the mesh misses, so their shares, and those of the lowest frequencies, depend on the mesh. The four-phonon rates are sampled at random, so the lifetime and share of a mode that is scattered mostly that way can be far off.", "Tunnelling between branches is in the conductivity, and is left out of the shares of the heat and of the medians.", "Wavevectors q are in the reciprocal axes of the conventional cell.", "The values leave out spin–orbit coupling.", "The remaining notes are on the crystal's structure and ground state.", "In our tests on compounds of Rh, Ir, Pd, Pt or Au with oxygen or a halogen, the gap in r²SCAN was typically 30 to 50% narrower than HSE06's, which may itself be too wide.", "With spin–orbit coupling a gap in r²SCAN is usually too narrow, so it needn't be nearer the real one than the gap without."], "structure": {"cell": {"a": 5.631, "b": 9.89, "c": 4.046}, "sites": [["Rb", "2a", 0, 0, 0], ["Na", "4g", 0.4334, 0.2267, 0], ["Au", "2c", 0, 0.5, 0], ["O", "4g", 0.2249, 0.658, 0]], "relaxed_in": "r²SCAN", "starting_structure": "a measured one from the Crystallography Open Database"}, "values": {"conductivity_W_per_m_K": 2.0, "conductivity_by_axis_W_per_m_K": {"a": 1.9, "b": 1.8, "c": 2.2}, "isotopically_pure_conductivity_W_per_m_K": 2.0, "conductivity_in_100_nm_grains_W_per_m_K": 1.5, "conductivity_by_axis_within_one_100_nm_grain_W_per_m_K": {"a": 1.5, "b": 1.3, "c": 1.8}, "frequency_below_which_heat_is_carried_in_100_nm_grains_cm-1": {"50%": 49, "90%": 205}, "percent_of_heat_by_the_lowest_three_branches_in_100_nm_grains": 49, "lattice_thermal_diffusivity_mm2_per_s": 0.99, "isochoric_heat_capacity_MJ_per_m3_K": 1.97, "heat_carriers": {"median_free_path_nm": 11, "median_speed_km_per_s": 1.7, "median_lifetime_ps": 6.9, "percent_of_heat_capacity_that_carries_half_the_heat": 1.5}, "frequency_below_which_heat_is_carried_cm-1": {"50%": 37, "90%": 188}, "percent_of_heat_by_frequency_cm-1": {"0 to 25": 34, "25 to 50": 28, "50 to 75": 14, "75 to 100": 3, "100 to 125": 2, "125 to 150": 4, "150 to 175": 4, "175 to 200": 3, "200 to 225": 3, "225 to 250": 2, "over 250": 3}, "percent_of_heat_by_branch": {"1": 24, "2": 18, "3": 19, "4": 5, "5": 4, "6": 3, "7 to 36": 27}, "modes_that_carry_the_most_heat": [{"branch": 2, "at": "q = (0, 1/5, 0)", "equivalent_wavevectors": 2, "frequency_cm-1": 17, "speed_km_per_s": 2.4, "lifetime_ps": 83, "percent_of_heat": 2.7}, {"branch": 3, "at": "q = (1/11, 0, 0)", "equivalent_wavevectors": 2, "frequency_cm-1": 18, "speed_km_per_s": 3.2, "lifetime_ps": 62, "percent_of_heat": 2.6}, {"branch": 3, "at": "q = (0, 0, 1/15)", "equivalent_wavevectors": 2, "frequency_cm-1": 19, "speed_km_per_s": 3.4, "lifetime_ps": 50, "percent_of_heat": 2.5}, {"branch": 1, "at": "q = (1/11, 0, 1/15)", "equivalent_wavevectors": 4, "frequency_cm-1": 13, "speed_km_per_s": 1.7, "lifetime_ps": 100, "percent_of_heat": 2.3}, {"branch": 1, "at": "q = (0, 1/5, 1/15)", "equivalent_wavevectors": 4, "frequency_cm-1": 12, "speed_km_per_s": 1.3, "lifetime_ps": 160, "percent_of_heat": 2.2}, {"branch": 1, "at": "q = (1/11, 1/5, 0)", "equivalent_wavevectors": 4, "frequency_cm-1": 12, "speed_km_per_s": 1.4, "lifetime_ps": 110, "percent_of_heat": 1.7}, {"branch": 2, "at": "q = (1/11, 1/5, 1/15)", "equivalent_wavevectors": 8, "frequency_cm-1": 21, "speed_km_per_s": 2.0, "lifetime_ps": 26, "percent_of_heat": 1.5}, {"branch": 1, "at": "q = (1/11, 1/5, 1/15)", "equivalent_wavevectors": 8, "frequency_cm-1": 15, "speed_km_per_s": 1.7, "lifetime_ps": 35, "percent_of_heat": 1.5}], "heat_capacity_weighted_anharmonic_linewidth_percent_of_frequency": 3.8, "cubic_forces_at_classical_thermal_displacements_percent_of_harmonic": 25, "four_phonon_percent_of_heat_carrying_phonons_scattering": 15, "tunnelling_percent_of_conductivity": 9}, "ground_state": {"method": "r²SCAN", "program": "dft", "energy_above_hull_meV_per_atom": 0, "magnetic_order": "none"}, "notes_on_the_results": {"notes": ["The conductivity would be 21% higher without four-phonon scattering, and unchanged in the relaxation-time approximation.", "Our own correction for the longest sound waves, which phono3py's mesh samples poorly, gives 10% of the conductivity.", "The grains' walls are taken to scatter every phonon. The conductivity in grains includes 0.17 W/(m K) of tunnelling, which was calculated again with the walls' scattering added to the modes' widths. The values by axis within one grain include tunnelling.", "Tunnelling isn't calculated again for the mean values without four-phonon scattering and with one isotope of each element, but is held at 0.17 W/(m K).", "By the fitted force constants, the lowest optical mode at Γ is 40 cm⁻¹, with 57% of its kinetic energy on Rb and 39% on Au; and the lowest mode of the waves that double the cell, at q = (1/2, 0, 1/2), is 26 cm⁻¹, with 45% of its kinetic energy on Rb and 43% on Au. Under 40 cm⁻¹ the fit can be off by tens of cm⁻¹, and can hide a weak instability. A mode can be low because its atoms are heavy, so these shares needn't show which atom is held most loosely.", "A separate calculation of its harmonic spectrum, by frozen waves, found no imaginary mode at its own wavevectors."]}, "run_times": {"this_property": ["Drawing of randomly displaced supercells: 2 s on 4 vCPUs (AMD EPYC).", "r²SCAN single point, 56 runs: from 13 s (36 atoms, 6 k-points) to 31 s (48 atoms, 6 k-points) on 4 vCPUs (AMD EPYC), summing to 19 min.", "r²SCAN single point, 66 runs: from 8 s (60 atoms, 4 k-points) to 16 s (60 atoms, 2×2×2 k-mesh) on 16 vCPUs (AMD EPYC), summing to 12 min.", "r²SCAN DFPT permittivity and Born charges with their ground state (12 atoms, 60 k-points, further k-points of its own for the field's response): 17 s on 16 vCPUs (AMD EPYC).", "phono3py and FourPhonon, phonon Boltzmann transport with three-phonon scattering and randomly sampled four-phonon processes, after a fit of force constants to given forces (12 atoms, 825 three-phonon q-points): 3.9 min on 16 vCPUs (AMD EPYC).", "Together these used 5.5 vCPU-hours."]}}